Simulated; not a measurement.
{"formula": "CuSe", "space_group": "P6_3/mmc", "property": "Seebeck coefficient against doping and temperature", "of": {"carriers": "holes"}, "method": {"name": "Boltzmann equation at a constant relaxation time, on HSE06's bands with spin–orbit coupling, as our own script fitted them to its levels and r²SCAN's", "program": "The DFT code and BoltzTraP2 26.3.1", "known_error": "In our tests on five undoped semimetals at 300 K, it had the wrong sign in two, and missed the measured coefficients by 8 to 79 μV/K, while it gave another, Fe₂VAl, a false gap of about 1 eV. In later tests with the DFT code on ScAs and WSi₂, whose bands overlap by over 1 eV, it had the right signs, and missed their small coefficients by up to 7 μV/K. Our only test on a doped crystal whose bands overlap by over 0.1 eV in r²SCAN was Cu₃SbSe₄, which is really a semiconductor, and there it missed measured coefficients by up to 370 μV/K."}, "notes": ["Each mass is that of one parabolic band with as many holes and the same conductivity or Seebeck coefficient. Those are of the holes alone, and count the undoped crystal's own among them. The Seebeck mass is null where no such band was found.", "The values without an axis are for grains of all orientations side by side.", "While one sign of carrier conducts, the coefficient depends on how the relaxation time changes with energy, and not on its length. The second set of values has scattering in proportion to the density of states, which in doped crystals missed measurements by more, nearly always falling short, and sometimes had the wrong sign. Among undoped semimetals it had the measured sign in CoSi, NbP, NbAs, TaAs and ScAs, but on r²SCAN's bands not in Fe₂VAl.", "Doping only moves the Fermi level in the static crystal's bands, which is crude at 10²¹ per cm³. Phonon drag and polarons are left out, and whether the crystal can be so doped or so heated isn't calculated."], "caution": "Some of these results are doubtful; see the notes after them.", "values": {"seebeck_coefficient_microvolt_per_K": null}, "structure": {"cell": {"a": 3.985, "c": 17.351}, "sites": [["Cu", "2c", "1/3", "2/3", 0.25], ["Cu", "4f", "1/3", "2/3", 0.6077], ["Se", "2d", "1/3", "2/3", 0.75], ["Se", "4e", 0, 0, 0.0693]], "relaxed_in": "r²SCAN", "starting_structure": "a calculated one from the Materials Project"}, "ground_state": {"method": "r²SCAN", "program": "dft", "energy_above_hull_meV_per_atom": 22, "magnetic_order": "none"}, "notes_on_the_results": {"notes": ["The fit to HSE06's levels misses by more than our check allows. So the figures are only a guide, and aren't counted as this crystal's values.", "The bands are r²SCAN's, corrected by a fit to HSE06's own levels at 59 k-points. Near the edges the fit misses a point that is left out of it by about 33 meV, on average.", "The bands have an overlap of 2.09 eV, against an overlap of 1.61 eV in r²SCAN with spin–orbit coupling. A narrow gap or an overlap can change much with the method, and these results with it. HSE06 was made self-consistent on a thin k-mesh, which can widen a narrow gap by about 0.05 eV.", "Within 0.3 eV of their top, the valence bands have maxima at A (one valley). Near the valence band's top the fit misses one of HSE06's own levels by 115 meV, so a valley there may be only the fit's, and the holes' masses and coefficients may be well off. Valleys with a barrier of under 15 meV between them count as one.", "BoltzTraP2 interpolated the bands from 673 k-points that symmetry leaves distinct, and misses further points in and around the overlap by about 6 meV.", "If the real crystal has a gap, even HSE06 may leave it too narrow or closed, since the structure was relaxed without one, which can move the bonds that set it.", "The undoped crystal's own electrons and holes change the coefficient by 10 μV/K or more up to 10²¹ per cm³ at 300 K, up to 10²¹ at 600 K and up to 10²¹ at 900 K, and the second set's often at heavier doping and lower temperature too. Those values hang on the overlap, and on giving electrons and holes the same relaxation time.", "The undoped values hang on the overlap, and the coefficient above all on the assumption that electrons and holes have the same relaxation time. At 600 and 900 K the two sets disagree even in its sign, so the bands alone don't settle it.", "The highest power factor is sought among the dopings of 10¹⁷ to 10²¹ per cm³ that give the coefficient the carriers' own sign, and leave the Fermi level within 0.5 eV of the overlap. At 300, 600 and 900 K it is still rising at one of those limits. At 300, 600 and 900 K its coefficient is under 100 μV/K in size, so the carriers' own conduction of heat would leave a poor thermoelectric.", "The remaining notes are on the crystal's structure and ground state.", "The crystal lies 22 meV per atom above another structure of this formula, one from our own calculations in space group P-3m1."]}, "run_times": {"this_property": ["r²SCAN+SOC single point with band energies, 16 runs (12 atoms, 363 k-points): from 23 s (bands at 3 k-points) to 55 s (bands at 75 k-points) on 16 vCPUs (AMD EPYC), summing to 10 min.", "Gaussian-process model of a hybrid's correction to the bands, 5 runs: 1 to 2 s each on 4 vCPUs (AMD EPYC), summing to 7 s.", "HSE06+SOC single point with band energies, 9 runs (12 atoms, 25 k-points, bands at 6 k-points, light settings): 52 s to 1.8 min each on 32 vCPUs (AMD EPYC), summing to 13 min.", "BoltzTraP2, band interpolation and Boltzmann transport (12 atoms, 20 bands, 673 irreducible k-points): 63 s on 4 vCPUs (AMD EPYC).", "BoltzTraP2, band interpolation and search for valleys (12 atoms, 20 bands, 673 irreducible k-points): 45 s on 4 vCPUs (AMD EPYC).", "Together these used 10 vCPU-hours."]}}